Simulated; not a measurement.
{"formula": "CaCo3Rh3As4", "space_group": "P-6m2", "property": "a calculation that gave no result", "of": {"calculation": "magnetocrystalline anisotropy", "settings": {"functional": "r2SCAN", "self-consistent": false}}, "method": {"name": "magnetocrystalline anisotropy, for the crystal as relaxed in r²SCAN", "program": "dft"}, "notes": ["The remaining notes are on the crystal's structure and ground state.", "r²SCAN puts the magnetic metals Cr, Fe and Co too low in energy beside many of their compounds, so one that has been made can seem unstable, most of all where that element is among its competing phases.", "r²SCAN can give a metal moments that are too large, or that the real one lacks, and can choose the wrong order."], "caution": "The crystal's structure or ground state is in some doubt; see the notes after the results.", "structure": {"cell": {"a": 7.167, "c": 3.648}, "sites": [["Ca", "1a", 0, 0, 0], ["Co", "3j", 0.5396, 0.4604, 0], ["Rh", "3k", 0.2009, 0.7991, 0.5], ["As", "1c", "1/3", "2/3", 0], ["As", "3k", 0.8088, 0.1912, 0.5]], "relaxed_in": "r²SCAN", "starting_structure": "a calculated one from the Open Quantum Materials Database"}, "ground_state": {"method": "r²SCAN", "program": "dft", "energy_above_hull_meV_per_atom": 83, "magnetic_order": "antiferromagnetic"}, "notes_on_the_results": {"notes": ["The anisotropy is not settled, since the spins' response to spin–orbit coupling comes out unstable. An unstable response may be the method's fault, or the calculated collinear order may be no minimum.", "The remaining notes are on the crystal's structure and ground state.", "In its magnetic order, a distortion strains the crystal by up to 0.2% and shifts atoms by up to 0.03 Å, which is averaged out in the structure that is given."]}, "run_times": {"this_calculation": ["r²SCAN single point with force-theorem magnetic anisotropy, stopped by an error, 3 runs (22 atoms, 135 k-points, spin-polarised): 3.3 to 19 min each on 16 vCPUs, summing to 28 min."]}}